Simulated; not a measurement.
{"formula": "C16H14K2N6O5", "space_group": "C2", "property": "lattice thermal conductivity", "of": {"temperature_K": 300}, "method": {"name": "the phonons' Boltzmann equation with three-phonon, four-phonon and isotope scattering, and wave-like tunnelling between branches, on forces from r²SCAN+rVV10", "program": "The DFT code, phono3py 4.13 and FourPhonon 1.3, with our own scripts for the force constants", "known_error": "In our tests near 300 K, some in PBEsol, crystals that were too anharmonic for this method or had imaginary modes came out at 0.3 to 4 times the measured value."}, "notes": ["An element's sites are numbered in the order in which the structure lists them.", "Wavevectors q are in the reciprocal axes of the conventional cell.", "The remaining notes are on the crystal's structure and ground state.", "The gap in r²SCAN+rVV10 is typically 20 to 30% too narrow, by our tests."], "caution": "Some of these results are doubtful; see the notes after them.", "structure": {"cell": {"a": 11.877, "b": 4.532, "c": 17.212, "beta": 106.69}, "sites": [["K", "4c", 0.1185, -0.0122, 0.9302], ["C", "4c", 0.0072, 0.7116, 0.3872], ["C", "4c", 0.0297, 0.8861, 0.3263], ["C", "4c", 0.0978, 0.5344, 0.4312], ["C", "4c", 0.1403, 0.8798, 0.312], ["C", "4c", 0.1925, 0.9543, 0.1283], ["C", "4c", 0.212, 0.1414, 0.2056], ["C", "4c", 0.2085, 0.5306, 0.4161], ["C", "4c", 0.2326, 0.7027, 0.3564], ["O", "2a", 0, 0.3696, 0], ["O", "4c", 0.1082, 0.7758, 0.1118], ["O", "4c", 0.2365, 0.5003, 0.9119], ["N", "4c", 0.021, 0.1909, 0.228], ["N", "4c", 0.0404, 0.0805, 0.7274], ["N", "4c", 0.1301, 0.0757, 0.2508], ["H", "4c", 0.0485, 0.5034, 0.0409], ["H", "4c", 0.0779, 0.7132, 0.6014], ["H", "4c", 0.0848, 0.3916, 0.4784], ["H", "4c", 0.2024, 0.374, 0.1886], ["H", "4c", 0.1835, 0.1964, 0.6567], ["H", "4c", 0.1987, 0.6042, 0.7557], ["H", "4c", 0.2239, 0.8877, 0.547]], "relaxed_in": "r²SCAN+rVV10", "starting_structure": "a measured one from the Crystallography Open Database"}, "values": {"conductivity_W_per_m_K": null}, "ground_state": {"method": "r²SCAN+rVV10", "program": "dft", "energy_above_hull_meV_per_atom": 212, "magnetic_order": "none"}, "notes_on_the_results": {"notes": ["The conductivity isn't settled, since the calculation gives its phonons a mean width of 30.8% of their frequencies, counting none as over 100%, which is too wide for the method, whose limit is 8%. That width may be the method's error, since the crystal has stiff bonds, with phonons up to 3453 cm⁻¹, and where such bonds swing, as in a molecular ion, this method can overstate four-phonon scattering. Without four-phonon scattering, whose calculated rates are unsure once they are so high, the mean width would be 4.2%. The fitted force constants give no imaginary phonon.", "Much of the heat would pass by tunnelling between modes, which this method overestimates in a crystal of weakly bound layers, chains or molecules. The solution itself came to 1.98 W/(m K), as a mean over directions. That and the figures below may be far off, and count as no values. In our tests, crystals that were too anharmonic mostly came out at 0.4 to 0.9 times their measured conductivities, but CuI at 4 times. The force constants were fitted to the forces in 142 randomly displaced supercells, with Born charges found by perturbation theory with r²SCAN.", "By direction, the solution came to 2.39 W/(m K) along a, 1.83 along b and 1.63 along c, and its principal values are 1.63, 1.83 and 2.49. The lowest lies 3° from c. The lowest isn't settled, since much of it is tunnelling between modes, which this method overestimates across weakly bound layers or chains.", "The heat capacity is 1.65 MJ/(m³ K). In displacements as large as classical thermal motion's, the cubic forces are 12% of the harmonic ones. The strongest bonds set that figure, which says little of a loosely held atom. Over all the modes, most of which carry little heat, the phonons' widths are on average 30.8% of their frequencies, and would be 4.2% without four-phonon scattering. Four-phonon collisions make 55% of the scattering of those that carry the heat.", "Half of the heat is carried by phonons below 30 cm⁻¹, and nine tenths below 86, in a spectrum that reaches 3453 and whose widest gap runs from 1696 to 3061. Half is carried by free paths of over 1.7 nm, in modes that hold 0.80% of the heat capacity. Half is carried by phonons that are faster than 1.5 km/s, and half by those that live longer than 1.2 ps. These medians follow whichever modes still carry the heat, so more scattering can raise them.", "By frequency, in steps of 20 cm⁻¹ from zero, the shares of the heat are 25, 42, 17, 5, 3, 2 and 1%, with 5% above 140. By branch, counted from the lowest at each wavevector, the first 6 carry 24, 26, 10, 11, 8 and 4%, and the other 123 together 18%.", "These are the 8 modes with the largest shares of the heat on this mesh of 90 wavevectors, each with its number of equivalent wavevectors, its frequency, speed and lifetime, and their joint share: branch 1 at q = (0, 0, 1/3), ×2, 13 cm⁻¹, 2.5 km/s, 5.8 ps, 9.8%; branch 2 at q = (0, 0, 1/3), ×2, 16 cm⁻¹, 1.9 km/s, 6.7 ps, 6.6%; branch 2 at q = (1/3, 0, 0), ×2, 22 cm⁻¹, 2.4 km/s, 2.5 ps, 5.4%; branch 3 at q = (1/3, 0, 1/3), ×2, 28 cm⁻¹, 2.7 km/s, 2.3 ps, 5.2%; branch 5 at q = (0, 0, 1/3), ×2, 33 cm⁻¹, 2.0 km/s, 3.4 ps, 3.9%; branch 2 at q = (0, 1/5, 1/3), ×4, 24 cm⁻¹, 1.6 km/s, 1.2 ps, 3.5%; branch 7 at q = (0, 1/5, 0), ×2, 57 cm⁻¹, 2.6 km/s, 0.62 ps, 3.0%; branch 1 at q = (0, 1/5, 0), ×2, 16 cm⁻¹, 1.1 km/s, 3.4 ps, 2.6%. The modes nearest Γ also stand for the longer waves that the mesh misses, so their shares, and those of the lowest frequencies, depend on the mesh. The four-phonon rates are sampled at random, so the lifetime and share of a mode that is scattered mostly that way can be far off.", "It would be 10% higher without four-phonon scattering, the same with one isotope of each element, and the same by relaxation times. Tunnelling between modes gives 96% of it, or 1.9 W/(m K), which is left out of the shares of the heat above. In grains of 100 nm, whose walls scatter every phonon, it is 1.98 W/(m K), or 100% as much. That includes 1.9 W/(m K) of tunnelling, which was calculated again with the walls' scattering added to the modes' widths. Of the heat in those grains, tunnelling aside, half is carried below 30 cm⁻¹ and nine tenths below 87, and the lowest three branches carry 58%. Tunnelling isn't calculated again for the mean values without four-phonon scattering and with one isotope of each element, but is held at 1.9 W/(m K).", "By the fitted force constants, the lowest optical mode at Γ is 40 cm⁻¹, with 37% of its kinetic energy on C, 23% on N, 21% on K and 15% on O (12% on O3); and the lowest mode of the waves that double the cell, at q = (0, 0, 1/2), is 18 cm⁻¹, moving the atoms mostly along a, with 29% of its kinetic energy on C, 24% on K, 23% on O and 20% on N. Under 40 cm⁻¹ the fit can be off by tens of cm⁻¹, and can hide a weak instability. A mode can be low because its atoms are heavy, so these shares needn't show which atom is held most loosely.", "At 300 K its phonons are strongly damped. Heat then also shifts their frequencies, which is left out, and can change the value by a third or more. The widths and the four-phonon share may be too high, and the conductivity too low, since the crystal has stiff bonds, with phonons up to 3453 cm⁻¹, and where such bonds swing, as in a molecular ion, this method can overstate four-phonon scattering. Hydrogen's zero-point motion is large, and its effect on the force constants is left out. In our test, r²SCAN gave LiH 1.5 times its measured conductivity, and NaH 3 times a pressed pellet's.", "In its harmonic spectrum, by frozen waves, a mode at Γ or on the zone's boundary is too soft, beside the calculation's noise, to be sure of its frequency or that it's real.", "The remaining notes are on the crystal's structure and ground state.", "Its volume ends 7% smaller than in the measured structure from which it began. The calculation leaves out thermal and zero-point expansion."]}, "run_times": {"this_property": ["Drawing of randomly displaced supercells: 14 s on 4 vCPUs (AMD EPYC).", "r²SCAN+rVV10 single point, 146 runs: from 6 s (129 atoms, 3 k-points) to 45 s (215 atoms, 2 k-points) on 16 vCPUs, summing to 41 min.", "r²SCAN DFPT permittivity and Born charges with their ground state (43 atoms, 25 k-points, further k-points of its own for the field's response): 15 s on 16 vCPUs (AMD EPYC).", "phono3py and FourPhonon, phonon Boltzmann transport with three-phonon scattering and randomly sampled four-phonon processes, after a fit of force constants to given forces (43 atoms, 90 three-phonon q-points): 77 min on 16 vCPUs (AMD EPYC).", "Together these used 32 vCPU-hours."]}}